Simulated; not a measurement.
{"kind": "the pinning of a ferroelectric domain wall by a point defect", "material": "AlN", "phase": "wurtzite (P6₃mc), whose non-polar parent has flat hexagonal layers. That phase is assumed, and needn't be the stable one, nor switch in practice", "condition": "on its own relaxed lattice", "wall": "180° wall on (10-10), the zigzag inversion boundary IDB*", "defect": "Zn in place of Al, with a charge of −1", "site": "at (0.333, 0.667, 0) of the non-polar parent's cell", "method": "Plane-wave PAW DFT at 0 K, with no applied field and no zero-point energy, in our DFT code, whose builds are named with the runs below. The main method is r²SCAN+rVV10, on whose forces the structures were relaxed. The periodic cell has 432 sites and two walls, and is 24 Å long. Its vectors are held at the clean cell's, midway through a step. The defect repeats every 12.4 Å along the wall, one to 185 Å², and every energy is for that area. A uniform background balances its charge, with no correction. Its images make a charged sheet, whose field can attract a wall that is more polarisable than a domain. One wall was put at 4 places, 2.7 Å apart. At each, the defect began on its own site, wherever the switching had carried that, and its diffusion wasn't searched. Deep in a domain the defect lies 7.2 Å or more from either wall. Each time DFT relaxed it, the learned potential PET-MAD then relaxed 11 shaken copies, and DFT tried the lowest other forms that it found, and those from the wall's other places, if any. A wall's stated distance leaves out any slide or lean of under a fifth of a step. At its lowest place, the host's moves and any empty site count from a clean cell whose wall lies only about there, which can shift them by 0.1 Å or more. A climbing elastic band joins each place to the next. It began on the clean wall's path, and on another too where PET-MAD found a lower one from other orders of the moving rows. The wall was held flat, so that all the rows of atoms in one plane reverse together, and PET-MAD proposed the band's steps. A wall that moves row by row meets lower barriers. The values in r²SCAN, PBEsol, LDA and HSE06 are single points on the main method's structures, stretched to each one's own lattice, which tend to agree better than separate relaxations would. Our DFT code's energies are on a shifted 2×2×1 k-mesh, at a cutoff of 540 eV (510 in HSE06). Its search for lower electronic states was on for each of those points, which were closed shells, without spin.", "numerical_checks": "For 55 cases in AlN, GaN and ZnO, a cell of 1.5 or 2 times the area, with longer columns, changed 54 bindings by 0.012 eV on average (7% of their mean size, and 0.15 eV at most, though some under 0.04 eV rose by half or more), and one by 0.22 eV, or 46% (GaN's N vacancy with a charge of +3, which took another form in the wider cell). But the barrier through the defect, less the clean wall's, fell in 46 of the 47 that have one, on average by about 100% of its mean size, and in nine enough to change its sign. For three defects in PbTiO₃, at 2.25 times the area, those two changes were 27% and 87%. For six at HfO₂'s Pbca wall, at twice the area, they were 7% and 104%, and for a charged vacancy the second changed sign. At another of HfO₂'s (010) walls three bindings fell by 8 to 38%, most for a charged vacancy that had held the wall partway through a step. So barriers, and such bindings, hold only for the cell that is named. Other walls of fluorites, and the niobates, hadn't been compared so. In 16 cases VASP's bindings on the same structures differed by 4% on average. Three times as many shaken copies changed none of 15 defects in AlN, HfO₂ and PbTiO₃ by over 1 meV, but shakes can miss a lower form altogether. Only fluorites can have had such starts, and the method says if they did. ", "series": ["The 180° wall on (10-10), the zigzag inversion boundary IDB*, in AlN, on its own relaxed lattice, with a defect at (0.333, 0.667, 0) of the non-polar parent's cell, in a supercell of 432 sites, changing the defect", "The 180° wall on (10-10), the zigzag inversion boundary IDB*, in AlN, with Zn in place of Al, with a charge of −1, at (0.333, 0.667, 0) of the non-polar parent's cell, changing the cell's width"], "lab_check": "No measured barrier or binding energy was found, nor any directly measured wall energy, so those are unchecked. The main method met five of six marks on walls' structure and gap, which were set beforehand. At GaN's (10-10) wall one domain's Ga layers lie 7.5 pm along c from the other's N layers, against a measured 8 ± 1 (7% less), and the wall expands by 4.7 pm, against 0 ± 4, which is the miss (1.7% of the planes' spacing; Labat et al., doi:10.1021/acsnano.5b03857). That plane is lower than (11-20), as is seen. The gap there is unchanged within 0.4%, where luminescence suggests a fall of 0.55% (arXiv:1607.04036). That met its mark only barely, so small changes of a gap shouldn't be trusted. In GaN with 31% Sc, the steps between facing columns are 2% larger for the metals, and 15% smaller for N, than those imaged in a film that its authors modelled at that share (arXiv:2312.08645).", "frame": "The wall lies in the xy plane, with the domain A above it and B below, and a step moves it upwards, so that B grows. From the non-polar parent, A's cations are shifted against its anions towards +x, and B's towards −x, and at a 90° wall both towards +z as well. A row is a line of atoms along x.", "meanings": "The binding energy is how far the lowest of the wall's places lies below the defect deep in the domain that it prefers. It's about zero or negative for a defect that repels the wall. The highest climb is the largest rise from any place to a later one as the wall passes, where steps beyond those calculated are taken to have the clean barrier.", "binding_energy_eV": {"r²SCAN+rVV10": 0.049, "r²SCAN": 0.047, "PBEsol": 0.053, "LDA": 0.05, "HSE06": 0.053}, "energy_deep_in_B_less_that_deep_in_A_eV": {"r²SCAN+rVV10": 0.0, "r²SCAN": 0.0, "PBEsol": 0.0, "LDA": 0.0, "HSE06": 0.0}, "clean_wall's_barrier_eV": {"r²SCAN+rVV10": 6.034, "r²SCAN": 6.017, "PBEsol": 5.594, "LDA": 5.791, "HSE06": 5.947}, "barrier_of_the_step_through_the_defect_upwards_and_downwards_eV": {"r²SCAN+rVV10": [5.874, 5.646], "r²SCAN": [5.863, 5.639], "PBEsol": [5.441, 5.226], "LDA": [5.62, 5.405], "HSE06": [5.808, 5.585]}, "highest_climb_to_pass_the_defect_upwards_and_downwards_eV": {"r²SCAN+rVV10": [6.128, 6.143], "r²SCAN": [6.108, 6.119], "PBEsol": [5.676, 5.7], "LDA": [5.874, 5.895], "HSE06": [6.029, 6.049]}, "agreement": "The methods agree on the sign of the defect's binding energy to the wall, and span 11% of the largest value. The methods agree on the sign of the barrier of the step through the defect, as the mean of its two directions, less the clean wall's, and span 10% of the largest value. The methods agree on the sign of the highest climb to pass the defect, in the harder direction, less the clean wall's barrier, and span 6% of the largest value.", "as_the_wall_passes": {"states": ["defect deep in A", "wall 3.6 Å below the defect", "top of band 1", "wall 0.9 Å below the defect", "top of band 2", "wall 1.8 Å above the defect", "top of band 3", "wall 4.5 Å above the defect", "defect deep in B"], "energies_eV": {"r²SCAN+rVV10": [0.0, -0.035, 6.093, -0.049, 5.825, 0.179, 5.999, 0.015, 0.0], "r²SCAN": [0.0, -0.035, 6.072, -0.047, 5.816, 0.178, 5.978, 0.015, 0.0], "PBEsol": [0.0, -0.028, 5.647, -0.053, 5.389, 0.163, 5.565, 0.013, 0.0], "LDA": [0.0, -0.029, 5.845, -0.05, 5.57, 0.165, 5.76, 0.014, 0.0], "HSE06": [0.0, -0.034, 5.996, -0.053, 5.755, 0.17, 5.908, 0.015, 0.0]}}, "in_r²SCAN+rVV10": {"clean_wall_energy_mJ_per_m2": 257, "single_domain": {"lattice_Å": {"a": 3.104, "c": 4.973}, "change_of_polarisation_as_the_wall_passes_by_Berry_phases_µC_per_cm2": 269.7}, "deep_in_A": {"Zn in place of Al": {"distances_to_the_nearest_counter_ions_Å": [2.01, 2.01, 2.01, 2.02, 3.1], "Bader_charge": 1.09}, "furthest_move_of_a_host_atom": "N, by 0.15 Å"}, "deep_in_B": {"Zn in place of Al": {"distances_to_the_nearest_counter_ions_Å": [2.01, 2.01, 2.01, 2.02, 3.1], "Bader_charge": 1.09}, "furthest_move_of_a_host_atom": "N, by 0.15 Å"}, "at_the_lowest_of_the_wall's_places": {"Zn in place of Al": {"distances_to_the_nearest_counter_ions_Å": [1.98, 1.98, 2.01, 2.12, 3.04], "Bader_charge": 1.09}, "furthest_move_of_a_host_atom": "N, by 0.18 Å"}}, "from_the_last_filled_level_to_the_first_empty_one_on_the_k-mesh_deep_in_A_deep_in_B_and_at_the_lowest_place_eV": {"about": "The charged sheet bends the bands across this cell, which can narrow these by 1 eV or more, and in a squat cell its images can widen them. So they're neither the crystal's gap nor a lone defect's level.", "r²SCAN+rVV10": [4.62, 4.62, 4.5], "HSE06": [5.44, 5.44, 5.3], "with_the_walls_and_no_defect": {"r²SCAN+rVV10": 5.18, "HSE06": 5.93}}, "structure_in_r²SCAN+rVV10": {"about": "The atoms within 3.9 Å of the defect at the lowest of the wall's places, in Å from it.", "atoms": ["Zn 0.000 0.000 0.000", "N -0.591 -1.653 0.914", "N -0.591 1.653 0.913", "N -0.041 0.000 -2.009", "N 2.123 0.000 -0.070", "Al 1.834 0.000 -1.897", "Al -2.436 -1.558 0.849", "Al -2.435 1.558 0.849", "N -3.039 0.000 -0.006", "Al 0.040 -1.557 2.642", "Al 0.040 1.558 2.642", "Al 2.534 -1.546 0.828", "Al 2.534 1.547 0.828", "Al 0.028 -3.104 -0.012", "Al 0.028 3.105 -0.012", "Al -0.645 -1.549 -2.768", "Al -0.645 1.549 -2.768", "N -0.551 0.001 3.543", "N 1.941 -1.552 2.639", "N 1.942 1.553 2.639", "Al -3.106 0.000 -1.885", "N -0.072 -3.108 -1.900", "N -0.072 3.108 -1.900", "N 1.953 -3.108 -0.029", "N 1.953 3.109 -0.029"]}, "run_times": ["r²SCAN+rVV10 relaxation of the unit cell in our DFT code, with starts or steps proposed by the learned potential PET-MAD, and its Berry phases (4 atoms): 26 s on 8 vCPUs (AMD EPYC).", "r²SCAN+rVV10 relaxations and elastic bands of a clean wall in our DFT code, with starts or steps proposed by the learned potential PET-MAD (36 atoms): 259 s on 8 vCPUs (AMD EPYC).", "r²SCAN+rVV10 single points in our DFT code, with a search for lower electronic states (36 atoms): 39 s on 8 vCPUs (AMD EPYC).", "r²SCAN+rVV10 relaxations and elastic bands of the clean wall in the defect's cell, in our DFT code, with starts or steps proposed by the learned potential PET-MAD (432 atoms): 4,038 s on 32 vCPUs (AMD EPYC).", "r²SCAN+rVV10 relaxations of the defect with the wall at one place, in our DFT code, with starts or steps proposed by the learned potential PET-MAD, 6 runs (432 atoms): 329 to 763 s each on 16 vCPUs (AMD EPYC, Intel Xeon).", "r²SCAN+rVV10 relaxations in our DFT code, where the defect's forms at the wall's places differed, from each other's: 51 s on 16 vCPUs (Intel Xeon).", "r²SCAN+rVV10 elastic bands of one step of the wall, in our DFT code, with starts or steps proposed by the learned potential PET-MAD, 3 runs (432 atoms): 7,000 to 10,352 s each on 16 vCPUs (AMD EPYC, Intel Xeon, Intel Xeon 6975P-C).", "r²SCAN+rVV10 single points in our DFT code, with a search for lower electronic states, 2 runs (432 atoms): 626 to 1,839 s each on 16 vCPUs (AMD EPYC, AMD EPYC 9755).", "r²SCAN relaxation of the unit cell in our DFT code, with starts or steps proposed by the learned potential PET-MAD, and its Berry phases (4 atoms): 22 s on 8 vCPUs (AMD EPYC).", "r²SCAN single points in our DFT code, with a search for lower electronic states, 2 runs (432 atoms): 438 to 1,770 s each on 16 vCPUs (AMD EPYC, AMD EPYC 9755).", "PBEsol relaxation of the unit cell in our DFT code, with starts or steps proposed by the learned potential PET-MAD, and its Berry phases (4 atoms): 20 s on 8 vCPUs (AMD EPYC).", "PBEsol single points in our DFT code, with a search for lower electronic states, 2 runs (432 atoms): 320 to 1,426 s each on 16 vCPUs (AMD EPYC, AMD EPYC 9755).", "LDA relaxation of the unit cell in our DFT code, with starts or steps proposed by the learned potential PET-MAD, and its Berry phases (4 atoms): 17 s on 8 vCPUs (AMD EPYC).", "LDA single points in our DFT code, with a search for lower electronic states, 2 runs (432 atoms): 318 to 1,251 s each on 16 vCPUs (AMD EPYC, AMD EPYC 9755).", "HSE06 relaxation of the unit cell in our DFT code, with starts or steps proposed by the learned potential PET-MAD (4 atoms): 19 s on 8 vCPUs (AMD EPYC).", "HSE06 single points in our DFT code, with a search for lower electronic states (432 atoms): 184 s on one H200.", "HSE06 single points in our DFT code, with a search for lower electronic states (432 atoms): 340 s on one H100."]}